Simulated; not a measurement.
{"formula": "TaNb4B6", "space_group": "Cmmm", "property": "relaxed structure and formation energy", "method": {"name": "r²SCAN", "program": "dft", "known_error": "On alloys and other crystals with few anions or none in our tests, it missed measured formation enthalpies by 0.05 eV per atom and volumes by 1.5% on average. Its competing phases and elements may have used one too. Put on one zero, their energies agreed within 0.13 meV per atom in nine of ten, but about one magnetic run in fifty ended in another state."}, "notes": ["A learned potential took the relaxation's first steps, and DFT finished it. No distortion of lower symmetry was looked for, except any that an order of spins or orbitals brings, so the crystal may be unstable against one.", "The values with spin–orbit coupling rest on a further run, with no atom moved. All the others leave it out.", "The hull is built from a list of measured and predicted phases of these elements, in the same method. Most of those were relaxed by a learned potential and then loosely by DFT, which in a few left the potential's cell as it was.", "In our tests the cohesive energies of 22 transition metals missed by 0.4 eV per atom on average, and a compound carries its elements' errors in proportion.", "The states at the Fermi level are averaged over about 0.1 eV.", "A label such as Nb1 counts that element's sites, in the structure's order.", "The formation energy is relative to bcc Ta, bcc Nb and α-rhombohedral B.", "Our list of phases has no other structure of this formula, so none was compared."], "structure": {"cell": {"a": 3.152, "b": 22.79, "c": 3.298}, "sites": [["Ta", "2a", 0, 0, 0], ["Nb", "4i", 0, 0.386, 0], ["Nb", "4j", 0, 0.1942, 0.5], ["B", "4i", 0, 0.2725, 0], ["B", "4j", 0, 0.0814, 0.5], ["B", "4j", 0, 0.4606, 0.5]], "relaxed_in": "r²SCAN", "before_relaxation": {"source": "a calculated one from the Open Quantum Materials Database", "space_group": "Cmmm", "cell": {"a": 3.162, "b": 22.861, "c": 3.31}, "sites": [["Ta", "2a", 0, 0, 0], ["Nb", "4i", 0, 0.3859, 0], ["Nb", "4j", 0, 0.1943, 0.5], ["B", "4i", 0, 0.2723, 0], ["B", "4j", 0, 0.0813, 0.5], ["B", "4j", 0, 0.4607, 0.5]]}}, "values": {"formation_energy_eV_per_atom": -0.835, "energy_above_hull_meV_per_atom": 14, "cohesive_energy_eV_per_atom": 7.27, "band_gap_eV": 0.0, "states_at_fermi_level_per_eV_per_atom": 0.26, "unenhanced_sommerfeld_coefficient_mJ_per_K2_per_mol_of_atoms": 0.62, "density_g_per_cm3": 8.66, "volume_Å3_per_atom": 10.77, "magnetic_order": "none", "formation_energy_with_spin_orbit_eV_per_atom": -0.834, "band_gap_with_spin_orbit_eV": 0.0, "states_at_fermi_level_with_spin_orbit_per_eV_per_atom": 0.26, "dimensions_of_bonding": 3, "is_polar": false, "nearest_neighbours_Å": {"B–B": 1.8, "Nb–B": 2.37, "Ta–B": 2.45}, "neighbours": {"Ta": "12 B (8 at 2.45 and 4 at 2.48 Å), 4 Nb at 3.04 Å and 4 Ta (2 at 3.15 and 2 at 3.30 Å)", "Nb1": "7 B (2 at 2.37, 4 at 2.40 and 1 at 2.59 Å), 8 Nb (4 at 2.92, 2 at 3.15 and 2 at 3.30 Å) and 2 Ta at 3.04 Å", "Nb2": "7 B (4 at 2.40, 2 at 2.43 and 1 at 2.57 Å) and 10 Nb at 2.92 to 3.30 Å", "B1": "2 B at 1.88 Å (114° apart) and 7 Nb (4 at 2.40, 2 at 2.43 and 1 at 2.59 Å)", "B2": "2 B at 1.84 Å (117° apart), 5 Nb (4 at 2.40 and 1 at 2.57 Å) and 2 Ta at 2.48 Å", "B3": "3 B (1 at 1.80 and 2 at 1.84 Å), 2 Nb at 2.37 Å and 4 Ta at 2.45 Å"}, "lowest_mixture_of_other_formulas": [{"formula": "Nb3B4", "space_group": "Immm", "share_of_atoms": 0.636, "formation_energy_eV_per_atom": -0.837, "structure_is_from": "the Materials Project"}, {"formula": "TaNbB2", "space_group": "Amm2", "share_of_atoms": 0.364, "formation_energy_eV_per_atom": -0.87, "structure_is_from": "OQMD"}], "energy_above_that_mixture_meV_per_atom": 14}, "notes_on_the_results": {"notes": ["The relaxed crystal is itself among the listed phases, one from OQMD.", "No lower state came from starting with parallel spins."]}, "run_times": {"relaxation_and_ground_state": ["The learned potential PET-MAD, first guess at the structure, which DFT may not use (11 atoms): 12 s on 4 vCPUs (AMD EPYC).", "r²SCAN single point, 2 runs (11 atoms): 12 s (432 k-points, light settings) and 14 s (100 k-points, spin-polarised) on 4 vCPUs (AMD EPYC).", "r²SCAN single point, 3 runs (11 atoms): from 7 s to 8 s (both of those: 432 k-points, spin-polarised, light settings) on 16 vCPUs (AMD EPYC), summing to 23 s.", "r²SCAN relaxation, 2 runs (11 atoms): 9 s (495 k-points, 5 steps) and 21 s (880 k-points, 4 steps) on 16 vCPUs (AMD EPYC).", "r²SCAN single point with band energies (11 atoms, 560 k-points, bands at 429 k-points): 13 s on 16 vCPUs (AMD EPYC).", "r²SCAN single point with density of states (11 atoms, 243 k-points, 1,944-point k-mesh for the density of states): 7 s on 16 vCPUs (AMD EPYC).", "r²SCAN+SOC single point with density of states (11 atoms, 243 k-points, 1,944-point k-mesh for the density of states): 23 s on 16 vCPUs (AMD EPYC).", "Together these used 28 vCPU-minutes."]}}